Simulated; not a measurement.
{"formula": "Sc4SbS2", "space_group": "Cmcm", "property": "Bader charges", "method": {"name": "r²SCAN, with Bader's analysis of the density", "program": "our DFT code", "known_error": "In our tests on over 100 crystals, our DFT code's and VASP's mean charges of an element differed by 0.01 e in the median, and by about 0.3 e at most, in perchlorates, where our DFT code's match a calculation with all the electrons."}, "notes": ["Sites are numbered by element in the order of the structure's list, and are given only where an element's atoms differ by 0.05 e or more.", "A Bader charge is not an oxidation state: in a salt it's usually smaller, and in an alloy it also counts how the atoms share the space.", "Our own script averages the atoms' charges, and gives any maximum of the density on a bond between two like atoms of a non-metal or metalloid to those atoms.", "Electrons between the atoms, as in an electride, count as an atom's unless the density has a maximum there.", "The values leave out spin–orbit coupling."], "structure": {"cell": {"a": 3.814, "b": 12.123, "c": 12.359}, "sites": [["Sc", "4a", 0, 0, 0], ["Sc", "4c", 0, 0.4298, 0.25], ["Sc", "8f", 0, 0.2629, 0.6164], ["Sb", "4c", 0, 0.1079, 0.25], ["S", "8f", 0, 0.367, 0.0582]], "relaxed_in": "r²SCAN", "starting_structure": "a calculated one from the Open Quantum Materials Database"}, "values": {"mean_charges_e": {"Sc": 1.37, "Sb": -1.94, "S": -1.78}, "charges_of_unlike_sites_e": {"Sc1": 1.55, "Sc2": 1.37, "Sc3": 1.29}, "mean_basin_volumes_Å3": {"Sc": 13.2, "Sb": 39.0, "S": 25.5}}, "ground_state": {"method": "r²SCAN", "program": "our DFT code", "energy_above_hull_meV_per_atom": 16, "magnetic_order": "none"}, "run_times": {"this_property": ["Our DFT code, r²SCAN single point with Bader charges (14 atoms, 324 k-points): 12 s on 16 vCPUs (AMD EPYC)."]}}